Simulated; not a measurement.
{"formula": "K2MnBr4", "space_group": "P2_1/m", "property": "orbital make-up of the electronic states", "method": {"name": "r²SCAN+U+rVV10 (U = 1.7 eV on Mn), with Löwdin's projections of the states", "program": "our DFT code", "known_error": "In our tests on eleven compounds of Cr to Ni, VASP's U, which acts on other orbitals than our DFT code's, gave the d states 1 to 9 points more of the valence edge, in one made the lowest empty state another band's, and moved the d states' centre up by up to 0.4 eV and the anion's p down by up to 0.6 in the five where those were compared, while another choice of orbitals often changes a share by 10 to 60% of itself."}, "notes": ["Our DFT code projects the states on free atoms' orbitals, made orthogonal by Löwdin's method, and our own script averages over energy, so counts and shares are approximate.", "A shell's centre is the mean energy of the middle 80% of its filled states, over all its element's atoms, and its marks are the means around their 10% and 90% points. Its count includes its share of the bonds, so a formally empty shell has one too.", "Energies are from the valence-band top, and states are counted down to −12 eV, or −17 for K 3p and Br 4p. A shell may have gaps between its marks, so its centre is a mean and needn't be a level. Weight in a distant band can pull a mark far out, and the centre too.", "The U lowers the filled states of the shell that it acts on and raises the empty ones, so these figures depend on its size.", "The shares of the highest filled and the lowest empty state are means over any states that are degenerate with them. Those within 0.3 eV can differ, since a flatter band nearby can outweigh that state.", "These states are calculated without spin–orbit coupling, which would split Br 4p.", "The remaining notes are on the crystal's structure and ground state.", "In our tests on five chlorides and bromides, the gap in r²SCAN with a U was up to 1.5 eV too narrow.", "r²SCAN+U+rVV10 can choose the wrong magnetic order, or give one to a crystal that really has none."], "caution": "Some of these results are doubtful; see the notes after them.", "structure": {"cell": {"a": 7.398, "b": 7.396, "c": 8.925, "beta": 108.2}, "sites": [["K", "2e", 0.2182, 0.25, 0.0554], ["K", "2e", 0.2577, 0.25, 0.5639], ["Mn", "2e", 0.7687, 0.25, 0.1978], ["Br", "2e", 0.5761, 0.25, 0.3819], ["Br", "2e", 0.5804, 0.25, 0.9115], ["Br", "4f", -0.0025, 0.4937, 0.7415]], "relaxed_in": "r²SCAN+U+rVV10 (U = 1.7 eV on Mn)", "starting_structure": "a calculated one, made by putting other elements into a structure from the Materials Project or the Crystallography Open Database and relaxing it with the learned potential PET-OMat"}, "values": {"filled_shells": {"K 3p": {"electrons_per_atom": 6.0, "centre_eV": -12.27, "lower_mark_eV": -12.3, "upper_mark_eV": -12.2}, "Mn 3d": {"electrons_per_atom": 5.2, "centre_eV": -2.82, "lower_mark_eV": -3.5, "upper_mark_eV": -0.5}, "Br 4p": {"electrons_per_atom": 5.7, "centre_eV": -1.48, "lower_mark_eV": -2.9, "upper_mark_eV": -0.5}}, "shares_within_0.3_eV_of_the_valence_band_top_percent": {"Br 4p": 79, "Mn 3d": 19, "the rest": 2}, "shares_within_0.3_eV_of_the_conduction_band_bottom_percent": {"Mn 3d": 49, "Br 4p": 5, "the rest": 45}, "shares_of_the_highest_filled_state_percent": {"Br 4p": 81, "Mn 3d": 17, "the rest": 1}, "shares_of_the_lowest_empty_state_percent": {"Mn 3d": 5, "Br 4p": 4, "the rest": 91}}, "ground_state": {"method": "r²SCAN+U+rVV10", "program": "our DFT code", "energy_above_hull_meV_per_atom": 34, "magnetic_order": "antiferromagnetic"}, "notes_on_the_results": {"notes": ["The highest energy at which K 3p holds most of the states is −12.10 eV, and the next band begins 8.50 eV above that.", "The rest of the states lies in shells that aren't named, such as most elements' outer s, or in no orbital, as between the atoms. At the conduction-band bottom it is so large that the named shells are a poor description. Most metals' empty p shells aren't projected on, so their neighbours' counts and shares take in part of that weight."]}, "run_times": {"this_property": ["Our DFT code, r²SCAN+U+rVV10 single point with density of states (28 atoms, 3×3×3 k-mesh, 252-point k-mesh for the density of states, spin-polarised): 4.2 min on 16 vCPUs (Intel Xeon)."]}}